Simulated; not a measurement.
{"material": "amorphous Ga₂₉S₇₁", "family": "infrared chalcogenide glasses", "design": {"base": "S", "second": "Ga", "second_percent": 29, "third": null, "third_percent": 0, "fourth": null, "fourth_percent": 0}, "nominal_atomic_percent": {"Ga": 29.0, "S": 71.0}, "method": "One cell of this glass. A learned potential (a NEP) made a melt of about 100 atoms at 1400 K. The DFT code then cooled it on r²SCAN+rVV10's own forces, from 1200 to 300 K at 14 K/ps under 0.3 GPa, at Γ, with large-core PAW datasets, a cutoff of 300 eV, a smearing of 0.15 eV, steps of 7 fs and a loose convergence of the electrons. It then relaxed the atoms and the volume at 0 K, with its usual datasets. One cell's values scatter about the glass's. The load was chosen to bring six trial glasses near their measured densities when a learned potential cooled them. So fast a quench leaves more disorder than a real glass has, and the composition may really crystallise or unmix. The DFT code calculated the cells in r²SCAN+rVV10 at Γ, without spin. A cell counts as relaxed if no force is over 0.15 eV/Å. A learned potential proposes how the ions follow a strain or a field, and directions in which it slides are pinned. That can leave one cell's modulus a fifth too high. The moduli are Voigt's averages, an upper bound. Neighbours are counted within 0.4 Å of the sum of their covalent radii but not across four-membered rings, and their means are over the atoms. The mean bond length averages each kind of bond's median. The formation energy is from the elements' crystals, in the same build and at the same cutoff but on their own k-meshes, with no correction. The electrons' responses are plain r²SCAN's. ε∞ and the Born charges are by perturbation theory, on a shifted 2×2×2 mesh. The spectrum is the DFT code's, of independent electrons on a 2×2×2 mesh, with the empty bands raised by HSE06's shift. Tauc's line is fitted where α is 100,000 to 400,000 per cm. The index is at 1550 nm, from that spectrum alone. The index leaves out the defects' absorption, below the Tauc gap or under 0.25 eV in r²SCAN. From that cut up to the foot of the range of Tauc's fit, or to 0.2 eV above the cut if that is higher, ε₂ is capped by a curve of Tauc's form, (1 − cut/E)², which is scaled to meet the spectrum there, so that ε₂ falls to zero with no step. That shape is a choice. The cut, and the share of ε₂ that the cap keeps, are the whole glass's. A nearly gapless cell's index can be a fifth from the others'.", "check_against_measurements": "None of these values has been checked against measurements.", "atoms_in_the_cell": {"Ga": 28, "S": 69}, "density_g_per_cm3": 2.986, "youngs_modulus_gpa": null, "mean_coordination": 2.845, "mean_bond_length_angstrom": 2.265, "formation_energy_ev_per_atom": -0.447, "static_dielectric_constant": 8.301, "refractive_index": 2.216, "tauc_gap_ev": 2.432, "bulk_modulus_gpa": null, "shear_modulus_gpa": null, "electronic_dielectric_constant": 5.384, "hse06_gap_between_levels_at_gamma_ev": 1.527, "failures": [], "structure_relaxed_by_dft": {"cubic_cell_side_angstrom": 13.23, "positions_angstrom": {"Ga": [[12.035, 3.55, 10.155], [5.474, 9.874, 0.784], [7.456, 4.275, 6.487], [4.873, 7.941, 6.508], [2.551, 7.548, 9.113], [3.116, 12.206, 11.029], [9.426, 3.242, 3.643], [10.352, 10.728, 4.768], [12.82, 2.029, 3.838], [4.121, 2.152, 5.659], [11.541, 11.676, 12.969], [5.613, 10.018, 9.869], [12.022, 7.564, 2.053], [1.355, 0.114, 0.697], [3.097, 8.705, 3.429], [9.127, 8.995, 1.429], [6.733, 4.914, 10.695], [11.552, 2.334, 0.159], [0.122, 0.369, 10.505], [6.762, 9.102, 4.082], [12.589, 6.827, 9.44], [10.337, 0.298, 10.821], [10.368, 5.149, 6.896], [1.77, 5.915, 2.25], [11.155, 8.096, 12.327], [2.445, 2.963, 2.918], [4.595, 4.62, 8.705], [1.542, 9.934, 0.033]], "S": [[7.234, 7.503, 5.754], [4.872, 0.078, 6.086], [1.112, 3.86, 10.287], [7.065, 5.985, 12.661], [4.882, 2.275, 0.293], [6.835, 5.614, 4.543], [13.22, 6.396, 3.459], [11.675, 0.733, 5.265], [7.575, 9.489, 8.847], [10.645, 7.439, 10.303], [3.602, 12.668, 4.592], [5.68, 3.174, 7.254], [7.356, 7.858, 11.882], [1.713, 10.337, 6.039], [1.344, 0.931, 2.824], [0.331, 1.574, 12.55], [7.935, 11.113, 4.171], [7.259, 10.854, 7.317], [3.605, 6.134, 5.98], [8.583, 4.156, 9.534], [0.598, 8.358, 8.51], [7.983, 2.3, 1.05], [8.255, 11.447, 2.095], [4.045, 9.084, 8.315], [0.095, 11.421, 1.105], [5.128, 3.13, 10.484], [0.796, 5.702, 11.206], [5.211, 12.12, 10.221], [8.075, 1.59, 3.007], [2.653, 6.574, 11.177], [1.778, 12.29, 5.475], [4.706, 9.591, 4.882], [3.382, 12.991, 13.157], [11.661, 1.476, 9.326], [8.163, 0.382, 10.448], [1.934, 2.362, 6.333], [3.92, 3.445, 12.213], [6.481, 11.904, 1.212], [1.144, 9.142, 4.454], [12.177, 4.862, 8.198], [8.283, 5.312, 3.168], [8.448, 5.652, 8.09], [3.313, 10.121, 1.593], [6.905, 8.329, 1.941], [11.485, 12.418, 3.864], [2.092, 10.164, 11.167], [10.903, 4.002, 12.041], [11.921, 11.764, 10.713], [11.443, 3.249, 2.403], [1.688, 4.053, 1.109], [10.474, 6.611, 5.217], [8.064, 0.728, 8.417], [2.048, 0.307, 9.53], [6.43, 3.594, 0.945], [4.51, 3.053, 3.677], [9.419, 3.175, 5.968], [2.705, 5.52, 7.761], [10.176, 6.891, 0.834], [8.746, 12.291, 7.465], [10.425, 9.615, 6.716], [10.284, 0.378, 13.2], [10.747, 9.289, 2.999], [5.448, 8.754, 11.934], [9.909, 10.051, 12.727], [11.636, 8.056, 6.136], [0.052, 8.081, 0.137], [1.041, 3.577, 4.881], [5.736, 6.406, 9.334], [3.755, 6.73, 2.609]]}}, "notes_on_the_results": {"why_null": "Values of youngs_modulus_gpa, bulk_modulus_gpa and shear_modulus_gpa that aren't known to be sound are left out."}, "run_times": ["melt and quench on a learned NEP in LAMMPS, and an anneal on PET-MAD-S 1.6, of which only 4 hot melts are used here, 6 runs (97 to 103 atoms): 1,140 to 1,294 s each on 4 vCPUs (AMD EPYC).", "r²SCAN+rVV10 dynamics in the DFT code, for one of a quench's four stages, 16 runs (97 to 103 atoms): 243 to 418 s each on one H100.", "r²SCAN+rVV10 relaxation, 4 runs (97 to 103 atoms): 53 to 157 s each on 8 vCPUs (Intel Xeon).", "r²SCAN optical spectrum and HSE06 levels in the DFT code, 4 runs (97 to 103 atoms): 69 to 121 s each on 16 vCPUs (AMD EPYC, Intel Xeon).", "r²SCAN+rVV10 elastic constants in the DFT code, with the ions' moves proposed by the learned potential PET-MAD-S 1.6, 4 runs (97 to 103 atoms): 150 to 260 s each on 16 vCPUs (AMD EPYC, Intel Xeon).", "r²SCAN response to a field in the DFT code, 4 runs (97 to 103 atoms): 17 to 19 s each on one H100.", "r²SCAN+rVV10 force constants in the DFT code, along moves proposed by the learned potential PET-MAD-S 1.6, 4 runs (97 to 103 atoms): 139 to 165 s each on 16 vCPUs (AMD EPYC)."]}